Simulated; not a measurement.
{"formula": "SrCu2SbAs", "space_group": "P4/nmm", "property": "Mössbauer parameters", "of": {"nucleus": "121Sb"}, "method": {"name": "r²SCAN", "program": "dft", "known_error": "In our tests its isomer shifts missed 16 measured ones by 0.5 mm/s on average, and its quadrupole couplings missed 83 measured ones of various elements, three of them Sb's, by 10% in the median."}, "notes": ["The parameters are for atoms at rest. Velocities are for the γ ray of 37.13 keV. The coupling is eQVzz, for the ground level's tabulated quadrupole moment Q of −543 mb (Stone, IAEA, INDC(NDS)-0833, 2021).", "The isomer shift is against InSb, from the density at the nucleus by a straight line that is fitted to the measured shifts of 16 sites. In our tests that line put InSb itself at +0.47 mm/s, and not at zero. How well it ranks similar crystals hasn't been tested.", "Spin–orbit coupling is left out, which can move the gradients at and beside Sb. In our tests it moved some heavy elements' by next to nothing, and Bi's in Bi₂Se₃ by over half."], "caution": "Some of these results are doubtful; see the notes after them.", "structure": {"origin_choice": 2, "cell": {"a": 4.46, "c": 10.329}, "sites": [["Sr", "2c", 0.25, 0.25, 0.2615], ["Cu", "2a", 0.75, 0.25, 0], ["Cu", "2c", 0.25, 0.25, 0.609], ["Sb", "2c", 0.25, 0.25, 0.863], ["As", "2b", 0.75, 0.25, 0.5]], "relaxed_in": "r²SCAN", "starting_structure": "a calculated one from the Open Quantum Materials Database"}, "values": {"sites": {"Sb": {"isomer_shift_mm_per_s": 1.63, "quadrupole_coupling_mm_per_s": -0.39, "Vzz_1e21_V_per_m2": 0.89, "asymmetry": 0, "Vzz_axis": "along c (towards a neighbouring Cu)"}}}, "ground_state": {"method": "r²SCAN", "program": "dft", "energy_above_hull_meV_per_atom": 12, "magnetic_order": "none"}, "notes_on_the_results": {"notes": ["At Sb, a coarser mesh of k-points changes the quadrupole coupling by 0.06 mm/s.", "By Löwdin's projections, Sb's valence shell holds 1.55 s and 4.02 p electrons, of which the p orbital along the axis of Vzz holds 1.34 electrons, and the two across it 1.34 each on average. These counts move charge from anions to cations, so they compare only between sites with like neighbours, and to about 0.03 electron. In our tests an imbalance of under 0.2 electron followed the gradient poorly. In a few test crystals an s electron was worth about −19 mm/s of shift, and a p electron +1."]}, "run_times": {"this_property": ["r²SCAN single point with electric field gradients, 2 runs (10 atoms): 10 s (968 k-points) and 21 s (1,960 k-points) on 16 vCPUs (AMD EPYC).", "r²SCAN single point (10 atoms, 432 k-points): 33 s on 4 vCPUs (AMD EPYC).", "Together these used 10 vCPU-minutes."]}}